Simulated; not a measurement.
{"formula": "UTe2Cl2", "space_group": "C2/m", "property": "magnetic ground state among collinear orders", "method": {"name": "r²SCAN+rVV10", "program": "dft", "known_error": "On compounds of Ce, Yb and the actinides in our tests, it told rightly whether a magnet has a net moment or is an antiferromagnet in 29 of 41, and gave moments to 30 of 43 that have no magnetic order. Its competing phases and elements may have used any of our builds. Put on one zero, their energies agreed within 0.13 meV per atom in nine of ten, but about one magnetic run in fifty ended in another state."}, "notes": ["The moments are spins alone, and a site's is that within a sphere whose radius is about 0.4 of its atom's shortest bond.", "The values with spin–orbit coupling rest on a further run, with no atom moved and the spins started along c. All the others leave it out. A small change in an actinide's spin doesn't show that the coupling matters little.", "A partly filled 5f shell has several states in r²SCAN, and a calculation can end in one that is up to 0.1 eV per atom above the lowest, with another gap and another ranking of the magnetic orders.", "The moments on uranium are the spins alone, without the orbital moment, which opposes the spin and is usually as large or larger. The real moments on uranium, and their order, may be quite different, or they may vanish.", "The fillings of the 5f orbitals in these states weren't compared, so some of the difference between them may not be a coupling of the spins.", "r²SCAN puts the filled 5f levels of uranium too high and the empty ones too low, so the real gap may be much wider than r²SCAN's, as it was by 1.5 to 2 eV in our tests of three dioxides."], "caution": "Some of these results are doubtful; see the notes after them.", "values": {"magnetic_order": "antiferromagnetic", "kind_of_order_is_decided_in_this_method": true, "net_moment_μB_per_formula_unit": 0.0, "site_moments_μB": {"U": [2.13, -2.13]}, "with_spin_orbit": {"sizes_of_spin_moments_μB": {"U": 1.98}}, "without_it_on_the_same_k_points": {"sizes_of_spin_moments_μB": {"U": 2.13}}, "list_of_orders": [{"order": "spins opposed in none of the U–U pairs at 4.24 Å, half at 4.37 Å and 3/4 at 6.96 Å", "energy_meV_per_magnetic_atom": -1.8}, {"order": "parallel spins", "energy_meV_per_magnetic_atom": 0}, {"order": "spins opposed in half of the U–U pairs at 4.24 Å, 1/4 at 4.37 Å and 5/8 at 6.96 Å", "energy_meV_per_magnetic_atom": 3.1}, {"order": "spins opposed in none of the U–U pairs at 4.24 Å, all at 4.37 Å and half at 6.96 Å", "energy_meV_per_magnetic_atom": 3.2}, {"order": "spins opposed in all of the U–U pairs at 4.24 Å, half at 4.37 Å and 3/4 at 6.96 Å", "energy_meV_per_magnetic_atom": 5.6}, {"order": "the ground state's order (spins opposed in all of the U–U pairs at 4.24 Å, none at 4.37 Å and half at 6.96 Å)", "energy_meV_per_magnetic_atom": 6.9}]}, "structure": {"cell": {"a": 7.054, "b": 13.586, "c": 7.265, "beta": 113.97}, "sites": [["U", "4g", 0, 0.1552, 0], ["Te", "4i", 0.1369, 0, 0.3592], ["Te", "4i", 0.3686, 0, 0.1384], ["Cl", "8j", 0.2086, 0.2171, 0.7617]], "relaxed_in": "r²SCAN+rVV10", "starting_structure": "a calculated one from the Alexandria database"}, "ground_state": {"method": "r²SCAN+rVV10", "program": "dft", "energy_above_hull_meV_per_atom": 54}, "notes_on_the_results": {"notes": ["By their coarse meshes of k-points, the list's energies can be several meV off.", "Spins are opposed in all of the U–U pairs at 4.22 Å and in none at 4.37 Å.", "This is the lowest state found from 19 collinear starts. The list's distances and energies, per U, are from rougher runs with fewer k-points, on the structure to which parallel spins first relaxed. With the two compared states relaxed and with the full k-points, this state lies 21 meV per U below parallel spins. The order that is lowest in the list ends 19.1 meV per U above this one. The list leaves out further states, from +6.3 up.", "This order ends lower than in the list, after a relaxation that strains the crystal by up to 3.7% and shifts atoms by up to 0.09 Å."]}}